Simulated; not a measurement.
{"formula": "SnSbF6", "space_group": "Fm-3m", "property": "electric field gradients and quadrupole couplings", "method": {"name": "r²SCAN", "program": "dft", "known_error": "In our tests on 74 crystals, 83 quadrupole couplings of various elements lay typically 10% from the measured ones, and within 25% four times in five, though small ones can be far off."}, "notes": ["The gradients are for atoms at rest. Vzz is the tensor's principal value of largest size.", "Spin–orbit coupling is left out, which can move the gradients at and beside Sn and Sb. In our tests it moved some heavy elements' by next to nothing, and Bi's in Bi₂Se₃ by over half."], "caution": "The crystal's structure or ground state is in some doubt; see the notes after the results.", "structure": {"cell": {"a": 8.662}, "sites": [["Sn", "4a", 0, 0, 0], ["Sb", "4b", 0.5, 0.5, 0.5], ["F", "24e", 0.2479, 0, 0]], "relaxed_in": "r²SCAN", "starting_structure": "a calculated one from the Open Quantum Materials Database"}, "values": {"sites": {"Sn": {"Vzz_1e21_V_per_m2": 0.0}, "Sb": {"Vzz_1e21_V_per_m2": 0.0}, "F": {"Vzz_1e21_V_per_m2": 14.2, "asymmetry": 0.0, "Vzz_axis": "along ⟨100⟩ (along its bonds to Sb and Sn)"}}}, "ground_state": {"method": "r²SCAN", "program": "dft", "energy_above_hull_meV_per_atom": 205, "magnetic_order": "none"}, "notes_on_the_results": {"notes": ["Among the atoms of F, Vzz lies along 3 different directions.", "By Löwdin's projections, F's p orbital along the axis of Vzz holds 1.72 electrons, and the two across it 1.95 each on average. These counts move charge from anions to cations, so they compare only between sites with like neighbours, and to about 0.03 electron. In our tests such counts followed large changes of a gradient, but not always those of about 10%.", "The remaining notes are on the crystal's structure and ground state.", "In our runs, under 1% of the halogen-rich crystals that began from a measured structure were metals without moments. So the real crystal may distort, split its valences or take moments, and have a gap, though HSE06 seldom opened one in such a metal's own structure."]}, "run_times": {"this_property": ["r²SCAN single point with electric field gradients, 2 runs (8 atoms): 14 s (14×14×14 k-mesh) and 14 s (11×11×11 k-mesh) on 4 vCPUs.", "r²SCAN single point (8 atoms, 8×8×8 k-mesh): 18 s on 4 vCPUs (Intel Xeon).", "Together these used 3.1 vCPU-minutes."]}}